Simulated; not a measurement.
{"formula": "AlN", "crystal": "AlN", "space_group": "P6_3mc", "property": "how much a point defect lowers the lattice thermal conductivity", "of": {"defect": "Bi on Al's site", "site": "2b (0.3333, 0.6667, 0.0017)", "charge": 0, "unpaired_electrons": 0, "guest's_distance_from_that_site_in_r²SCAN_Å": 0.06, "masses_amu": {"Bi": 209.0, "Al": 27.0}, "1e20_per_cm3_as_percent_of_the_atoms": 0.1}, "series": ["Defects on Al's site in AlN, at a charge of 0, as scatterers of heat", "Bi on Al's site in AlN, at each charge, as a scatterer of heat", "Bi on Al's site in different crystals, at a charge of 0, as a scatterer of heat"], "method": {"programs": "VASP 6.6.1 for the forces, phono3py 4.13 for three-phonon scattering and the Boltzmann equation, FourPhonon 1.3 for four-phonon scattering, and our own scripts for the sum over the three lowest branches, isotope scattering (by Tamura's formula), relaxations, force constants and T-matrix", "steps": ["The defect's spin and starting structure were taken from a separate search of ours in VASP, among several structures. By that search's energies in r²SCAN, set against HSE06's band edges, this is its stable charge for Fermi levels from 2.65 to 4.94 eV above the valence-band top, in a gap of 5.6 eV.", "It was relaxed in r²SCAN in supercells of 72 and 192 sites, and from r²SCAN's structure in HSE06 and in PBEsol in 72, each at that method's own lattice constants. Since one k-point can distort a defect in the small supercell, r²SCAN relaxed it there with 3 symmetric ones, and the force that one alone then leaves was taken out of the other two methods' relaxations. Its distances and stretching constants are given for the large supercell in r²SCAN, and for the small one in the other two.", "In each of those, force constants were calculated for the guest and its first neighbours, and for any far-moved or spin-bearing atoms and their neighbours, by moves of ±0.02 Å, with symmetry used for equivalent atoms. In r²SCAN's small supercell that was done for the nearest 19 atoms, out to about the second neighbours, and every method takes the outer ones' part from there. HSE06 and PBEsol take the change from the small supercell to the large one from r²SCAN. Further out, to about 9 Å, the change in the force constants comes from the defect's strain and the pure crystal's third-order constants.", "Each phonon's rate of scattering is the T-matrix's, which holds to all orders for one defect in an endless crystal (after Mingo and others, 2010). It's averaged over the defect's orientations, multiplied by the concentration, and added to the phonon's other rates. A rate that is given for a frequency is a weighted mean over the phonons within about 12% of it, each scaled to it as the fourth power (or within about 20% and as the square, for the pure crystal's). So near a sharp resonance it can be far from the rate at that very frequency. Mass and bonds interfere, so their separate parts don't add up to the whole. A resonance here is a frequency at which one scattering channel's phase shift rises through an odd multiple of π/2, where that channel scatters as strongly as it can. It may be sharp or very broad, and is counted only if the shift goes on by at least 0.1π before it falls back. The shifts are found with the crystal's spectrum smoothed over about 0.2% of its highest frequency, so a resonance that needs a sharper feature of that spectrum, such as a flat band's edge, isn't counted. In 200 tests on coarser grids of frequencies and wavevectors, 96% gave the same result within 3%. In the others the lowest resonance moved by up to 60%, or was found on only one grid.", "The pure crystal was relaxed in each method, at 0 K and with no thermal expansion. HSE06's was relaxed in r²SCAN with the hybrid's change in the forces and stress added, as found in a supercell of 72 atoms.", "Its harmonic force constants come from moving each atom by ±0.02 Å, in r²SCAN in a supercell of 192 atoms. HSE06's and PBEsol's are those, plus the method's own difference from r²SCAN in 72 atoms. Each supercell has one k-point, away from Γ, and a cutoff of 420 eV. The dipoles' long-range part has VASP's Born charges in PBEsol, and the electronic permittivity in r²SCAN from our DFT code. It's multiplied by 1.01 in HSE06 and 0.92 in PBEsol, as fitted to their distant force constants.", "Its third- and fourth-order constants were fitted to the forces in small, randomly shaken supercells, in r²SCAN and in PBEsol. HSE06 has no fit of its own. It takes r²SCAN's, with the third order multiplied by 0.99, the ratio of the two methods' cubic forces in one shaken supercell.", "The conductivity is the lattice's alone, with three-phonon, four-phonon and natural isotope scattering, and is a mean over directions unless one is named. Relaxation times were summed over a mesh of 10,625 wavevectors, except in the three lowest branches, which our own script summed over 6,000 distinct ones that crowd towards Γ. There the three- and four-phonon rates are interpolated, with the three-phonon ones near Γ calculated on meshes two and four times as fine. For longer waves than were calculated, both are taken to fall as the square of the frequency. What the full solution of the Boltzmann equation adds to the relaxation times' result was taken from a mesh of 2,025 wavevectors, and the tunnelling between branches was added."], "known_error": "This method missed our pass mark against measurements at 300 K. For 11 impurities that give few free carriers, r²SCAN's added thermal resistivity is typically off by a factor of 1.6, either way, where the mark was 1.5. The worst three are off by 2.5 to 3, and the conductivity itself typically by 22%. Of 21 pairs of their samples that differ clearly, 15 are in the right order. A twelfth impurity gave no result. The change in the force constants is cut off beyond the nearest atoms, in every method alike. Against r²SCAN's own forces for a frozen sound wave, on ten dopants, that put the bonds' part of the scattering off by about 10% in the middle of the acoustic band, and by a typical factor of 1.5 (2.7 at worst) at the lowest frequencies tested, either way. Against published calculations of 12 defects, r²SCAN's added resistivity is within 40% for nine. For three shallow dopants it's about two to four times smaller than theirs, which we haven't explained."}, "results": {"r²SCAN": {"mean_conductivity_at_300_K_W_per_m_K": {"pure": 339, "1e17 per cm³": 333, "1e18 per cm³": 309, "1e19 per cm³": 233, "1e20 per cm³": 95.1, "1e21 per cm³": 21.9}, "defects_per_cm3_that_lower_it_by": {"a tenth": 1.2e+18, "half": 2.9e+19}, "with_1e20_defects_per_cm3": {"fall_at_300_K_percent": 72, "added_thermal_resistivity_at_300_K_m_K_per_kW": 7.6, "conductivity_at_300_K_with_part_of_the_scattering_W_per_m_K": {"the change of mass alone": 115, "the change of the bonds alone": 135}, "other_conductivities_W_per_m_K": {"across c, at 300 K": {"pure": 347, "with_defects": 95.4}, "along c, at 300 K": {"pure": 324, "with_defects": 94.6}, "at 200 K": {"pure": 724, "with_defects": 111}, "at 400 K": {"pure": 219, "with_defects": 82.0}, "at 600 K": {"pure": 129, "with_defects": 63.4}, "with boundaries that limit free paths to 20 nm, at 300 K": {"pure": 36.8, "with_defects": 27.4}, "with boundaries that limit free paths to 100 nm, at 300 K": {"pure": 103, "with_defects": 53.2}, "with boundaries that limit free paths to 1000 nm, at 300 K": {"pure": 227, "with_defects": 73.9}}, "below_which_half_of_the_heat_is_carried_by_relaxation_times_at_300_K": {"frequency_THz": {"pure": 5.4}, "free_path_nm": {"pure": 280}}, "mean_scattering_rates_of_phonons_at_300_K_per_ns": {"2 THz": {"by_the_defects": 120, "by_their_mass_alone": 11, "by_their_bonds_alone": 1.9, "in_the_pure_crystal": 3.2}, "3 THz": {"by_the_defects": 170, "by_their_mass_alone": 260, "by_their_bonds_alone": 17, "in_the_pure_crystal": 7.0}, "4 THz": {"by_the_defects": 74, "by_their_mass_alone": 450, "by_their_bonds_alone": 190, "in_the_pure_crystal": 13}, "6 THz": {"by_the_defects": 89, "by_their_mass_alone": 81, "by_their_bonds_alone": 150, "in_the_pure_crystal": 32}, "8 THz": {"by_the_defects": 130, "by_their_mass_alone": 56, "by_their_bonds_alone": 110, "in_the_pure_crystal": 63}, "12 THz": {"by_the_defects": 120, "by_their_mass_alone": 77, "by_their_bonds_alone": 53, "in_the_pure_crystal": 150}}}, "lowest_resonance": {"frequency_THz": 2.4}, "the_guest's_neighbours": [{"to": "3 N", "distance_Å": 2.24, "stretching_constant_eV_per_Å2": 9.6}, {"to": "1 N", "distance_Å": 2.35, "stretching_constant_eV_per_Å2": 5.5}], "Al's_neighbours_in_the_pure_crystal": [{"to": "3 N", "distance_Å": 1.89, "stretching_constant_eV_per_Å2": 9.0}, {"to": "1 N", "distance_Å": 1.9, "stretching_constant_eV_per_Å2": 8.2}], "principal_stiffnesses_against_moving_that_atom_alone_eV_per_Å2": {"Bi": [19.1, 20.7, 20.7], "Al in the pure crystal": [20.8, 23.0, 23.0]}}, "HSE06": {"mean_conductivity_at_300_K_W_per_m_K": {"pure": 334, "1e17 per cm³": 328, "1e18 per cm³": 304, "1e19 per cm³": 229, "1e20 per cm³": 94.4, "1e21 per cm³": 21.7}, "defects_per_cm3_that_lower_it_by": {"a tenth": 1.2e+18, "half": 2.9e+19}, "with_1e20_defects_per_cm3": {"fall_at_300_K_percent": 72, "added_thermal_resistivity_at_300_K_m_K_per_kW": 7.6, "conductivity_at_300_K_with_part_of_the_scattering_W_per_m_K": {"the change of mass alone": 114, "the change of the bonds alone": 131}, "other_conductivities_W_per_m_K": {"across c, at 300 K": {"pure": 342, "with_defects": 94.6}, "along c, at 300 K": {"pure": 320, "with_defects": 93.8}, "at 200 K": {"pure": 712, "with_defects": 110}, "at 400 K": {"pure": 216, "with_defects": 81.3}, "at 600 K": {"pure": 127, "with_defects": 62.8}, "with boundaries that limit free paths to 20 nm, at 300 K": {"pure": 36.8, "with_defects": 27.4}, "with boundaries that limit free paths to 100 nm, at 300 K": {"pure": 102, "with_defects": 53.1}, "with boundaries that limit free paths to 1000 nm, at 300 K": {"pure": 224, "with_defects": 73.5}}, "below_which_half_of_the_heat_is_carried_by_relaxation_times_at_300_K": {"frequency_THz": {"pure": 5.3}, "free_path_nm": {"pure": 280}}, "mean_scattering_rates_of_phonons_at_300_K_per_ns": {"2 THz": {"by_the_defects": 190, "by_their_mass_alone": 11, "by_their_bonds_alone": 2.2, "in_the_pure_crystal": 3.3}, "3 THz": {"by_the_defects": 260, "by_their_mass_alone": 270, "by_their_bonds_alone": 21, "in_the_pure_crystal": 7.1}, "4 THz": {"by_the_defects": 81, "by_their_mass_alone": 430, "by_their_bonds_alone": 200, "in_the_pure_crystal": 14}, "6 THz": {"by_the_defects": 87, "by_their_mass_alone": 79, "by_their_bonds_alone": 160, "in_the_pure_crystal": 32}, "8 THz": {"by_the_defects": 120, "by_their_mass_alone": 57, "by_their_bonds_alone": 110, "in_the_pure_crystal": 65}, "12 THz": {"by_the_defects": 120, "by_their_mass_alone": 77, "by_their_bonds_alone": 53, "in_the_pure_crystal": 150}}}, "lowest_resonance": {"frequency_THz": 2.3}, "the_guest's_neighbours": [{"to": "3 N"}, {"to": "1 N"}], "Al's_neighbours_in_the_pure_crystal": [{"to": "3 N", "distance_Å": 1.89, "stretching_constant_eV_per_Å2": 8.8}, {"to": "1 N", "distance_Å": 1.9, "stretching_constant_eV_per_Å2": 7.9}], "principal_stiffnesses_against_moving_that_atom_alone_eV_per_Å2": {"Bi": [19.2, 20.7, 20.7], "Al in the pure crystal": [20.6, 22.8, 22.8]}}, "PBEsol": {"mean_conductivity_at_300_K_W_per_m_K": {"pure": 308, "1e17 per cm³": 303, "1e18 per cm³": 283, "1e19 per cm³": 216, "1e20 per cm³": 89.4, "1e21 per cm³": 20.6}, "defects_per_cm3_that_lower_it_by": {"a tenth": 1.4e+18, "half": 3.1e+19}, "with_1e20_defects_per_cm3": {"fall_at_300_K_percent": 71, "added_thermal_resistivity_at_300_K_m_K_per_kW": 7.9, "conductivity_at_300_K_with_part_of_the_scattering_W_per_m_K": {"the change of mass alone": 107, "the change of the bonds alone": 122}, "other_conductivities_W_per_m_K": {"across c, at 300 K": {"pure": 314, "with_defects": 89.0}, "along c, at 300 K": {"pure": 297, "with_defects": 90.1}, "at 200 K": {"pure": 644, "with_defects": 104}, "at 400 K": {"pure": 201, "with_defects": 76.9}, "at 600 K": {"pure": 118, "with_defects": 59.3}, "with boundaries that limit free paths to 20 nm, at 300 K": {"pure": 35.5, "with_defects": 26.6}, "with boundaries that limit free paths to 100 nm, at 300 K": {"pure": 97.6, "with_defects": 51.3}, "with boundaries that limit free paths to 1000 nm, at 300 K": {"pure": 211, "with_defects": 70.9}}, "below_which_half_of_the_heat_is_carried_by_relaxation_times_at_300_K": {"frequency_THz": {"pure": 5.2}, "free_path_nm": {"pure": 260}}, "mean_scattering_rates_of_phonons_at_300_K_per_ns": {"2 THz": {"by_the_defects": 430, "by_their_mass_alone": 14, "by_their_bonds_alone": 2.6, "in_the_pure_crystal": 3.7}, "3 THz": {"by_the_defects": 110, "by_their_mass_alone": 390, "by_their_bonds_alone": 28, "in_the_pure_crystal": 7.8}, "4 THz": {"by_the_defects": 66, "by_their_mass_alone": 320, "by_their_bonds_alone": 350, "in_the_pure_crystal": 15}, "6 THz": {"by_the_defects": 92, "by_their_mass_alone": 67, "by_their_bonds_alone": 120, "in_the_pure_crystal": 36}, "8 THz": {"by_the_defects": 130, "by_their_mass_alone": 65, "by_their_bonds_alone": 110, "in_the_pure_crystal": 70}, "12 THz": {"by_the_defects": 110, "by_their_mass_alone": 74, "by_their_bonds_alone": 46, "in_the_pure_crystal": 180}}}, "lowest_resonance": {"frequency_THz": 2.2}, "the_guest's_neighbours": [{"to": "3 N"}, {"to": "1 N"}], "Al's_neighbours_in_the_pure_crystal": [{"to": "3 N", "distance_Å": 1.89, "stretching_constant_eV_per_Å2": 8.8}, {"to": "1 N", "distance_Å": 1.9, "stretching_constant_eV_per_Å2": 7.9}], "principal_stiffnesses_against_moving_that_atom_alone_eV_per_Å2": {"Bi": [17.9, 19.4, 19.4], "Al in the pure crystal": [19.6, 21.8, 21.8]}}}, "structure": {"host": {"cell_in_Å": {"r²SCAN": {"a": 3.105, "c": 4.976}, "HSE06": {"a": 3.104, "c": 4.975}, "PBEsol": {"a": 3.113, "c": 4.982}}, "sites_in_r²SCAN": [["Al", "2b", 0.3333, 0.6667, 0.0017], ["N", "2b", 0.3333, 0.6667, 0.3833]], "starting_structure": "a measured one from the Crystallography Open Database"}, "the_guest's_place_in_r²SCAN_as_fractions_of_the_cell": [0.333, 0.666, 0.014], "nearby_atoms_in_r²SCAN_in_Å_from_the_guest_with_x_along_a_and_y_in_the_plane_of_a_and_b": [["Bi", 0.0, 0.0, 0.0], ["N", 1.82, -1.05, -0.79], ["N", 0.0, 2.1, -0.79], ["N", -1.82, -1.05, -0.79], ["N", 0.0, 0.0, 2.35], ["N", 0.0, 0.0, -3.11], ["Al", 1.6, -0.92, 2.56], ["Al", 0.0, 1.84, 2.56], ["Al", -1.59, -0.92, 2.56], ["Al", 1.6, -2.74, -0.07], ["Al", -3.17, -0.01, -0.07], ["Al", -1.6, -2.74, -0.07], ["Al", -1.57, 2.76, -0.07], ["Al", 3.18, -0.01, -0.07], ["Al", 1.58, 2.76, -0.07], ["Al", 1.6, -0.92, -2.63], ["Al", 0.0, 1.85, -2.63], ["Al", -1.6, -0.92, -2.63]]}, "notes": {"on all the methods": ["These values are for this defect alone, spread at random, with no clusters or precipitates. The higher concentrations may be far more than the crystal can dissolve.", "Spin–orbit coupling is left out.", "In r²SCAN, the added resistivity at 1e20 per cm³ changes by 2% without the finest mesh of wavevectors, by relaxation times, and by 0.98% if the second neighbours' own force constants come from the strain alone.", "The pure crystal's own force constants and scattering rates were calculated once beforehand, in 203 core-hours, which the runs below leave out."]}, "run_times": ["r²SCAN relaxation in VASP, 2 runs (72 to 192 atoms): 760 to 833 s each on 32 vCPUs (AMD EPYC, Intel Xeon).", "r²SCAN relaxation in VASP (72 atoms): 53 s on 16 vCPUs (AMD EPYC).", "r²SCAN force constants in VASP (72 atoms): 1,624 s on 16 vCPUs (AMD EPYC).", "the change in the force constants, and the supercell's stability, 4 runs: 1 to 2 s each on 4 vCPUs (AMD EPYC, Intel Xeon).", "r²SCAN force constants in VASP, 2 runs (192 atoms): 1,991 to 2,377 s each on 32 vCPUs (AMD EPYC).", "the T-matrix, and the Boltzmann equation in phono3py, 3 runs: 194 to 317 s each on 16 vCPUs (AMD EPYC, Intel Xeon).", "the scattering's phase shifts, for any resonances, 3 runs: 59 to 70 s each on 16 vCPUs (AMD EPYC, Intel Xeon).", "HSE06 relaxation in VASP (72 atoms): 461 s on 16 vCPUs (AMD EPYC).", "HSE06 force constants in VASP (72 atoms): 1,743 s on 16 vCPUs (Intel Xeon).", "PBEsol relaxation in VASP (72 atoms): 163 s on 16 vCPUs (AMD EPYC).", "PBEsol force constants in VASP (72 atoms): 536 s on 16 vCPUs (AMD EPYC)."]}